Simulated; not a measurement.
{"material": "amorphous Sn₄₄Si₂₉Zn₁₅In₁₂ oxide", "family": "amorphous oxide semiconductors", "design": {"base": "Sn", "second": "Zn", "second_percent": 15, "third": "In", "third_percent": 12, "fourth": "Si", "fourth_percent": 29}, "nominal_atomic_percent": {"In": 4.3, "O": 64.16, "Si": 10.39, "Sn": 15.77, "Zn": 5.38}, "method": "One cell of this glass, which learned potentials quenched from the melt and DFT then relaxed. One cell's values scatter about the glass's. Springs kept the hot anions from pairing. So fast a quench leaves more disorder than a real glass has, and the composition may really crystallise or unmix. VASP then calculated the cells in r²SCAN+rVV10 at one k-point, without spin. A learned potential proposes how the ions follow a strain or a field, and directions in which it slides are pinned. That can leave one cell's modulus a fifth too high. The moduli are Voigt's averages, an upper bound. Neighbours are counted within 1.32 times the cation's usual distance to its three nearest anions, and their means are over the cations. The mean bond length averages each kind of bond's median. The formation energy is from the elements' crystals and molecules, with no correction. The electrons' responses are plain r²SCAN's. The spectrum is of independent electrons on a finer mesh, with the empty bands raised by HSE06's shift. Tauc's line is fitted where α is 30,000 to 200,000 per cm, and no gap is given where it ends well below the cells' lowest transitions. The index is at 633 nm, from ε∞ in a finite field, with that spectrum's dispersion.", "check_against_measurements": {"summary": "Against measurements on dense films and bulk glasses of oxides and oxynitrides, this method's mean error, and its root-mean-square error in a change, were: density 1% low and 5% (45 cases); Young's modulus 18% low and 21% (29 cases); index 1% high and 3% (34 cases); dielectric constant κ 3% low and 37% (76 cases); Tauc gap 13% low and 23% (31 cases, and 1 with no value). Over amorphous materials of all sorts, they were 1% high and 2% for 50 bond lengths, and 1% high and 13% for 53 coordination numbers. No formation energy or thermal conductivity was compared.", "properties": {"density": {"bar": "met", "least_change_taken_as_resolved": "12%"}, "Young's modulus": {"bar": "missed, with an error in a change of 21% (23% among films), against a bar of 11% and 64% for predicting no change", "least_change_taken_as_resolved": "26%"}, "refractive index": {"bar": "missed, with an error in a change of 4.1% among films, against a bar of 3.5% and 19% for predicting no change", "least_change_taken_as_resolved": "7%"}, "dielectric constant κ": {"bar": "missed, with an error in a change of 37% (45% among films), against a bar of 15% and 90% for predicting no change", "least_change_taken_as_resolved": "57%"}, "mean bond length": {"bar": "missed, with an error in a change of 2.7% among films, against a bar of 2% and 22% for predicting no change", "least_change_taken_as_resolved": "4%"}, "mean coordination number": {"bar": "missed, with an error in a change of 13% (15% among films), against a bar of 10% and 69% for predicting no change", "least_change_taken_as_resolved": "17%"}}}, "atoms_in_the_cell": {"In": 4, "O": 65, "Si": 11, "Sn": 16, "Zn": 5}, "density_g_per_cm3": 5.212, "youngs_modulus_gpa": 92.488, "mean_coordination": 5.167, "mean_bond_length_angstrom": 1.964, "formation_energy_ev_per_atom": -2.091, "bulk_modulus_gpa": 82.518, "shear_modulus_gpa": 35.215, "failures": [], "structure_from_the_learned_potential": {"cubic_cell_side_angstrom": 10.893, "positions_angstrom": {"In": [[0.074, 3.897, 5.312], [3.322, 4.457, 0.373], [2.828, 2.366, 6.895], [4.616, 9.484, 0.909]], "O": [[6.628, 3.617, 5.452], [6.82, 5.442, 0.098], [8.152, 9.171, 6.785], [8.507, 9.542, 10.168], [8.867, 6.955, 9.867], [3.492, 2.235, 3.345], [4.149, 10.865, 3.779], [0.786, 2.729, 3.636], [5.287, 7.412, 5.495], [2.665, 7.332, 8.047], [4.971, 9.08, 8.362], [4.006, 2.494, 0.269], [3.46, 0.127, 7.441], [10.001, 5.4, 4.454], [1.369, 1.667, 1.383], [4.483, 5.172, 3.891], [6.439, 10.7, 0.73], [6.273, 6.915, 8.369], [9.599, 3.738, 1.478], [2.848, 10.48, 1.385], [10.769, 8.438, 0.264], [1.253, 4.237, 10.681], [9.98, 0.301, 8.155], [5.497, 7.83, 10.809], [6.053, 0.611, 8.073], [7.465, 5.13, 3.537], [4.524, 2.769, 8.159], [0.34, 5.104, 7.336], [6.338, 4.289, 8.142], [9.641, 0.052, 5.323], [1.618, 7.478, 2.542], [9.136, 4.224, 9.395], [1.245, 9.874, 7.192], [6.828, 9.308, 3.762], [10.608, 8.222, 5.589], [7.003, 2.854, 1.368], [2.815, 8.413, 10.526], [4.425, 5.382, 9.62], [8.762, 7.462, 3.603], [6.729, 7.328, 2.03], [8.994, 2.343, 4.112], [8.489, 9.349, 1.813], [0.984, 9.975, 3.142], [10.5, 8.518, 8.605], [1.228, 2.097, 8.224], [8.876, 0.852, 0.775], [2.112, 6.523, 5.006], [4.63, 1.901, 5.721], [7.177, 2.246, 9.71], [2.005, 0.813, 5.403], [2.719, 4.33, 8.247], [1.242, 10.867, 9.823], [5.692, 9.916, 5.984], [10.038, 2.564, 6.498], [4.236, 8.326, 2.671], [2.163, 3.931, 5.665], [7.662, 6.32, 5.778], [4.529, 5.875, 1.32], [4.397, 0.166, 10.017], [2.879, 9.164, 5.324], [10.479, 2.177, 9.947], [4.418, 5.272, 6.813], [7.69, 1.31, 6.191], [6.157, 1.577, 3.553], [2.202, 4.651, 2.179]], "Si": [[8.111, 10.372, 0.617], [5.944, 6.524, 0.88], [7.711, 8.353, 2.79], [8.567, 6.059, 4.403], [0.247, 0.972, 9.003], [4.684, 1.451, 4.156], [2.438, 10.405, 6.289], [9.628, 8.35, 9.973], [9.169, 1.601, 5.563], [4.749, 10.704, 8.435], [4.512, 4.429, 8.249]], "Sn": [[6.451, 8.269, 6.947], [4.238, 7.406, 9.281], [7.624, 5.568, 9.197], [0.311, 3.902, 8.927], [7.37, 3.132, 3.362], [1.853, 0.945, 3.248], [8.712, 2.716, 0.019], [1.199, 8.194, 4.383], [2.263, 5.739, 6.823], [4.823, 9.085, 4.385], [5.824, 5.444, 5.282], [5.795, 1.693, 0.078], [0.619, 3.491, 1.709], [10.1, 9.629, 6.9], [1.464, 9.006, 1.259], [6.262, 2.36, 7.087]], "Zn": [[3.406, 6.496, 2.859], [7.525, 10.415, 5.296], [2.594, 1.0, 10.87], [2.95, 4.018, 3.896], [1.515, 8.909, 8.972]]}}, "structure_relaxed_by_dft": {"cubic_cell_side_angstrom": 10.873, "positions_angstrom": {"In": [[0.075, 3.878, 5.278], [3.289, 4.464, 0.361], [2.821, 2.348, 6.872], [4.603, 9.462, 0.915]], "O": [[6.621, 3.604, 5.451], [6.82, 5.421, 0.096], [8.131, 9.154, 6.759], [8.472, 9.523, 10.147], [8.838, 6.939, 9.842], [3.526, 2.234, 3.318], [4.144, 10.842, 3.752], [0.797, 2.702, 3.625], [5.289, 7.4, 5.487], [2.658, 7.313, 8.032], [4.946, 9.063, 8.348], [3.989, 2.507, 0.261], [3.443, 0.125, 7.426], [10.02, 5.415, 4.436], [1.367, 1.68, 1.361], [4.507, 5.15, 3.879], [6.419, 10.687, 0.737], [6.247, 6.907, 8.348], [9.56, 3.725, 1.497], [2.838, 10.477, 1.383], [10.726, 8.42, 0.278], [1.228, 4.251, 10.656], [9.95, 0.295, 8.146], [5.494, 7.811, 10.796], [6.043, 0.601, 8.059], [7.471, 5.123, 3.541], [4.511, 2.761, 8.149], [0.33, 5.107, 7.317], [6.323, 4.29, 8.116], [9.652, 0.059, 5.32], [1.599, 7.459, 2.51], [9.117, 4.221, 9.366], [1.236, 9.858, 7.176], [6.802, 9.298, 3.749], [10.593, 8.187, 5.585], [6.97, 2.852, 1.378], [2.81, 8.386, 10.513], [4.418, 5.368, 9.607], [8.751, 7.466, 3.615], [6.717, 7.303, 2.04], [9.009, 2.372, 4.144], [8.476, 9.34, 1.814], [0.97, 9.959, 3.125], [10.476, 8.495, 8.588], [1.246, 2.077, 8.231], [8.852, 0.863, 0.771], [2.125, 6.513, 4.974], [4.629, 1.892, 5.713], [7.147, 2.255, 9.681], [2.012, 0.811, 5.373], [2.705, 4.328, 8.24], [1.229, 10.823, 9.823], [5.662, 9.914, 5.97], [10.041, 2.576, 6.529], [4.208, 8.304, 2.663], [2.161, 3.92, 5.654], [7.67, 6.294, 5.789], [4.52, 5.854, 1.316], [4.372, 0.164, 10.001], [2.868, 9.137, 5.304], [10.451, 2.172, 9.928], [4.401, 5.265, 6.797], [7.694, 1.308, 6.205], [6.199, 1.54, 3.585], [2.193, 4.656, 2.184]], "Si": [[8.089, 10.358, 0.618], [5.939, 6.501, 0.883], [7.697, 8.34, 2.789], [8.571, 6.057, 4.408], [0.241, 0.958, 8.998], [4.702, 1.44, 4.148], [2.428, 10.382, 6.267], [9.6, 8.336, 9.956], [9.177, 1.602, 5.59], [4.73, 10.687, 8.42], [4.494, 4.421, 8.234]], "Sn": [[6.422, 8.281, 6.943], [4.232, 7.387, 9.269], [7.602, 5.56, 9.165], [0.308, 3.888, 8.896], [7.376, 3.125, 3.368], [1.888, 0.932, 3.207], [8.688, 2.724, 0.011], [1.182, 8.17, 4.35], [2.253, 5.729, 6.796], [4.806, 9.058, 4.373], [5.828, 5.433, 5.288], [5.774, 1.699, 0.082], [0.608, 3.494, 1.715], [10.073, 9.604, 6.886], [1.453, 8.999, 1.24], [6.26, 2.355, 7.091]], "Zn": [[3.395, 6.47, 2.869], [7.498, 10.419, 5.265], [2.589, 1.018, 10.82], [2.968, 4.006, 3.89], [1.521, 8.869, 8.936]]}}, "run_times": ["melt and quench on the learned potential PET-MAD-S 1.6 (with VASP's single points, to correct its pressure), 6 runs (98 to 103 atoms): 2,717 to 6,078 s each on 16 vCPUs (AMD EPYC).", "r²SCAN+rVV10 relaxation in VASP, 6 runs (98 to 103 atoms): 654 to 3,207 s each on 16 vCPUs (AMD EPYC).", "r²SCAN response to a field in VASP, 4 runs (98 to 103 atoms): 960 to 3,136 s each on 16 vCPUs (AMD EPYC, Intel Xeon).", "r²SCAN+rVV10 force constants in VASP, 4 runs (98 to 103 atoms): 1,106 to 1,874 s each on 16 vCPUs (AMD EPYC).", "r²SCAN+rVV10 elastic constants in VASP, 6 runs (98 to 103 atoms): 2,050 to 3,015 s each on 16 vCPUs (AMD EPYC, Intel Xeon).", "HSE06 levels in VASP, 4 runs (98 to 103 atoms): 183 to 313 s each on 16 vCPUs (AMD EPYC, Intel Xeon).", "r²SCAN optical spectrum in VASP, 4 runs (98 to 103 atoms): 1,285 to 2,191 s each on 16 vCPUs (AMD EPYC, Intel Xeon)."]}